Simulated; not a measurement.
{"formula": "Mg4MnSe5", "space_group": "I-4", "property": "magnetic ground state among collinear orders", "method": {"name": "r²SCAN+rVV10", "program": "dft", "known_error": "On insulators without a U in our tests, it told rightly whether a magnet has a net moment or is an antiferromagnet in 124 of 135, missed measured ordered moments by 0.4 μB on average, and gave an order to 9 of 22 that really have none. Its competing phases and elements may have used one too. Put on one zero, their energies agreed within 0.13 meV per atom in nine of ten, but about one magnetic run in fifty ended in another state."}, "notes": ["The moments are spins alone, and a site's is that within a sphere whose radius is about 0.4 of its atom's shortest bond.", "Without a U, the gap in r²SCAN+rVV10 of a compound with moments on an open d shell can be several times too narrow."], "caution": "Some of these results are doubtful; see the notes after them.", "values": {"magnetic_order": "antiferromagnetic", "kind_of_order_is_decided_in_this_method": false, "net_moment_μB_per_formula_unit": 0.0, "site_moments_μB": {"Mn": [4.32, -4.32]}, "list_of_orders": [{"order": "the ground state's order (spins opposed in all of the Mn–Mn pairs at 5.91 Å and half at 7.24 Å)", "energy_meV_per_magnetic_atom": -0.5}, {"order": "spins opposed in none of the Mn–Mn pairs at 5.91 Å and all at 7.24 Å", "energy_meV_per_magnetic_atom": -0.3}, {"order": "spins opposed in none of the Mn–Mn pairs at 5.91 Å and half at 7.24 Å", "energy_meV_per_magnetic_atom": -0.2}, {"order": "parallel spins", "energy_meV_per_magnetic_atom": 0}]}, "structure": {"cell": {"a": 9.348, "c": 5.913}, "sites": [["Mg", "8g", 0.1002, 0.2994, 0.4993], ["Mn", "2a", 0, 0, 0], ["Se", "2c", 0, 0.5, 0.25], ["Se", "8g", 0.0988, 0.8013, 0.7525]], "relaxed_in": "r²SCAN+rVV10", "starting_structure": "a calculated one, made by putting other elements into a structure from the Materials Project or the Crystallography Open Database and relaxing it with the learned potential PET-OMat"}, "ground_state": {"method": "r²SCAN+rVV10", "program": "dft", "energy_above_hull_meV_per_atom": 31}, "notes_on_the_results": {"notes": ["By their coarse meshes of k-points, the list's energies can be several meV off.", "The lowest orders that were compared lie within 1 meV per magnetic atom of each other, so in this method the crystal would order only below about 10 K, if at all, unless other pairs of spins couple more strongly.", "The magnetic order is undecided, since the lowest states are too close to rank with confidence. One of them has a net moment of 5.0 μB per formula unit, and the values are for another. Spins are opposed in all of the Mn–Mn pairs at 5.91 Å and in half at 7.24 Å. The spins form alternating (101) layers, 5.0 Å apart.", "This is the lowest state found from four collinear starts. The list's distances and energies, per Mn, are from rougher runs with fewer k-points, on the structure relaxed from parallel spins. With the full k-points, and relaxed only where that promised a gain, this state lies 0.5 meV per Mn below parallel spins. Relaxing this order promised next to no gain, so its structure is the one to which the parallel start relaxed. The gap depends on the order: in r²SCAN+rVV10 and on the same k-points, another state, with a net moment of 5.0 μB per formula unit, has a gap that is 0.21 eV narrower. In the rougher runs, an opposed order at −0.3 meV per Mn has a gap in r²SCAN+rVV10 that is 0.31 eV wider than parallel spins'."]}}